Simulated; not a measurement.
{"formula": "La2Rh3ZnGe4", "space_group": "P-4m2", "property": "electric field gradients and quadrupole couplings", "method": {"name": "r²SCAN", "program": "dft", "known_error": "In our tests on 74 crystals, 83 quadrupole couplings of various elements lay typically 10% from the measured ones, and within 25% four times in five, though small ones can be far off."}, "notes": ["The gradients are for atoms at rest. Vzz is the tensor's principal value of largest size. A coupling is the size of eQVzz/h, for the isotope's tabulated quadrupole moment Q (Stone, IAEA, INDC(NDS)-0833, 2021). A site's number counts its element's sites in the structure's order."], "caution": "Some of these results are doubtful; see the notes after them.", "values": {"sites": {"La": {"Vzz_1e21_V_per_m2": 5.25, "asymmetry": 0.76, "Vzz_axis": "along c", "isotope": "139La", "quadrupole_coupling_size_MHz": 26.1, "highest_NQR_line_MHz": 5.26}, "Rh1": {"Vzz_1e21_V_per_m2": 0.55, "asymmetry": 0.0}, "Rh2": {"Vzz_1e21_V_per_m2": 1.49, "asymmetry": 1.0}, "Zn": {"Vzz_1e21_V_per_m2": -0.77, "asymmetry": 0.0, "isotope": "67Zn", "quadrupole_coupling_size_MHz": 2.27, "highest_NQR_line_MHz": 0.682}, "Ge1": {"Vzz_1e21_V_per_m2": -6.58, "asymmetry": 0.0, "isotope": "73Ge", "quadrupole_coupling_size_MHz": 31.2, "highest_NQR_line_MHz": 5.2}, "Ge2": {"Vzz_1e21_V_per_m2": -6.0, "asymmetry": 0.0, "isotope": "73Ge", "quadrupole_coupling_size_MHz": 28.5, "highest_NQR_line_MHz": 4.74}, "Ge3": {"Vzz_1e21_V_per_m2": 2.12, "asymmetry": 0.61, "isotope": "73Ge", "quadrupole_coupling_size_MHz": 10.0, "highest_NQR_line_MHz": 1.62}}}, "structure": {"cell": {"a": 4.319, "c": 10.136}, "sites": [["La", "2g", 0, 0.5, 0.2544], ["Rh", "1a", 0, 0, 0], ["Rh", "2g", 0, 0.5, 0.6206], ["Zn", "1b", 0.5, 0.5, 0], ["Ge", "1c", 0.5, 0.5, 0.5], ["Ge", "1d", 0, 0, 0.5], ["Ge", "2g", 0, 0.5, 0.8637]], "relaxed_in": "r²SCAN", "starting_structure": "a calculated one from the Alexandria database"}, "ground_state": {"method": "r²SCAN", "program": "dft", "energy_above_hull_meV_per_atom": 45, "magnetic_order": "none"}, "notes_on_the_results": {"notes": ["At Rh1, Rh2, Zn, Ge1, Ge2 and Ge3, a coarser mesh of k-points may change the gradient by up to a quarter, or by 0.04 × 10²¹ V/m² where it is small.", "Where the asymmetry is near 1, Vzz's sign and axis say little."]}, "run_times": {"this_property": ["r²SCAN single point with electric field gradients (10 atoms, 2,048 k-points): 31 s on 16 vCPUs (AMD EPYC).", "r²SCAN single point with electric field gradients (10 atoms, 968 k-points): 67 s on 4 vCPUs (AMD EPYC).", "Together these used 13 vCPU-minutes."]}}